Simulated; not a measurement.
{"formula": "Ti4CoIr3", "space_group": "I4/mmm", "property": "Bader charges", "method": {"name": "r²SCAN, with Bader's analysis of the density", "program": "our DFT code", "known_error": "In our tests on over 100 crystals, our DFT code's and VASP's mean charges of an element differed by 0.01 e in the median, and by about 0.3 e at most, in perchlorates, where our DFT code's match a calculation with all the electrons."}, "notes": ["Sites are numbered by element in the order of the structure's list, and are given only where an element's atoms differ by 0.05 e or more.", "A Bader charge is not an oxidation state: in a salt it's usually smaller, and in an alloy it also counts how the atoms share the space.", "Our own script averages the atoms' charges, and gives any maximum of the density on a bond between two like atoms of a non-metal or metalloid to those atoms.", "Electrons between the atoms, as in an electride, count as an atom's unless the density has a maximum there.", "The values leave out spin–orbit coupling.", "The remaining notes are on the crystal's structure and ground state.", "r²SCAN puts the magnetic metals Cr, Fe and Co too low in energy beside many of their compounds, so one that has been made can seem unstable, most of all where that element is among its competing phases.", "r²SCAN can give a metal moments that are too large, or that the real one lacks, and can choose the wrong order."], "caution": "The crystal's structure or ground state is in some doubt; see the notes after the results.", "structure": {"cell": {"a": 4.373, "c": 12.243}, "sites": [["Ti", "8g", 0, 0.5, 0.1226], ["Co", "2a", 0, 0, 0], ["Ir", "2b", 0, 0, 0.5], ["Ir", "4e", 0, 0, 0.2394]], "relaxed_in": "r²SCAN", "starting_structure": "a calculated one from the Alexandria database"}, "values": {"mean_charges_e": {"Ti": 1.51, "Co": -0.46, "Ir": -1.86}, "charges_of_unlike_sites_e": {"Ir1": -2.24, "Ir2": -1.67}, "mean_basin_volumes_Å3": {"Ti": 9.1, "Co": 14.0, "Ir": 22.3}}, "ground_state": {"method": "r²SCAN", "program": "our DFT code", "energy_above_hull_meV_per_atom": 27, "magnetic_order": "antiferromagnetic", "kind_of_order_is_decided_in_this_method": false}, "notes_on_the_results": {"notes": ["The remaining notes are on the crystal's structure and ground state.", "The magnetic order is undecided, since the lowest states are too close to rank with confidence."]}, "run_times": {"this_property": ["Our DFT code, r²SCAN single point with Bader charges (16 atoms, 400 k-points, spin-polarised): 68 s on 16 vCPUs (AMD EPYC)."]}}